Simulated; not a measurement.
{"formula": "BaY2Si2O7F2", "space_group": "P-1", "property": "point defect", "of": {"defect": "interstitial H"}, "method": {"name": "HSE06 supercell at one k-point, with the atoms held where r²SCAN left them after a search in PBEsol, and corrected for its size", "program": "VASP 6.6.1, with our DFT code for the band gap and the permittivities, and pydefect 0.10.1 for the correction", "known_error": "Hydrogen's levels were 0.09 eV from measured ones on average in eight semiconductors, though in wide gaps it came out deep where a shallow state is also seen."}, "notes": ["Charges from +1 to −1 were calculated, in a supercell of 84 atoms whose images lie 10.0 Å apart. There, at one mean-value k-point, away from Γ, VASP relaxed 13 defect structures with PBEsol, and then, with r²SCAN, the best at each charge that the defect held. A relaxation stops, often at its first step in the second functional, once it is predicted to gain under 4 meV more in the first or 8 meV in the second, and that gain is counted. One that runs out of steps may have up to 50 meV left. The size correction (after Kumagai and Oba) uses a static permittivity of 9.1 to 10.8 by axis.", "Only its likeliest places were calculated, so a lower one may have been missed. Only the nearest neighbours are listed, so longer bonds may be left out.", "The remaining notes are on the crystal's structure and ground state.", "The gap in r²SCAN is typically 20 to 30% too narrow, by our tests."], "caution": "Some of these results are doubtful; see the notes after them.", "values": {"host_band_gap_eV": 6.93, "stable_charges": [1, -1], "transition_levels": [{"charges": "+1/-1", "above_valence_band_eV": 4.21, "below_conduction_band_eV": 2.72}]}, "structure": {"cell": {"a": 5.168, "b": 6.842, "c": 11.744, "alpha": 92.96, "beta": 102.14, "gamma": 111.48}, "sites": [["Ba", "2i", 0.094, 0.3803, 0.2497], ["Y", "2i", 0.1729, 0.2017, 0.624], ["Y", "2i", 0.3166, 0.1948, 0.9559], ["Si", "2i", 0.2722, 0.9321, 0.218], ["Si", "2i", 0.372, 0.7516, 0.5656], ["O", "2i", 0.0215, 0.2737, 0.7909], ["O", "2i", 0.1272, 0.8534, 0.5558], ["O", "2i", 0.1722, 0.0587, 0.1168], ["O", "2i", 0.2942, 0.554, 0.6399], ["O", "2i", 0.3171, 0.0689, 0.3476], ["O", "2i", 0.4253, 0.7027, 0.4395], ["O", "2i", 0.448, 0.1183, 0.7846], ["F", "2i", 0.2862, 0.8261, 0.9457], ["F", "2i", 0.346, 0.4817, 0.0705]], "relaxed_in": "r²SCAN", "starting_structure": "a measured one from the Crystallography Open Database"}, "ground_state": {"method": "r²SCAN", "program": "our DFT code", "energy_above_hull_meV_per_atom": 0, "magnetic_order": "none"}, "notes_on_the_results": {"notes": ["VASP then ran HSE06 on three of the defect's structures and on the perfect cell, with the atoms held. Those are the states that were stable in r²SCAN or might become so, and the hybrid hasn't tested any other charge. The valence-band top is the perfect cell's highest level, moved by r²SCAN's step from its k-point to the true top, and the gap of 6.9 eV is HSE06's by our DFT code.", "As the Fermi level rises through the gap, the defect's charge goes from +1 to −1. (+1/−1) lies 4.21 eV above the valence-band top and 2.72 eV below the conduction-band bottom. It takes more than one electron at once (negative U), and there the charge 0 lies 1.29 eV higher.", "Counting from the valence-band top, the study from r²SCAN's energies, in the same gap, has (+1/−1) at 4.15 eV.", "At a charge of +1, it has 1 O at 1.01 Å. At a charge of −1, it has 1 Si at 1.54 Å.", "HSE06 often makes so wide a gap too narrow, by a few tenths of an eV or, in the widest, by over 2 eV, so levels may lie further from one edge or both than is given, and one just inside the true gap may be missed."]}, "run_times": {"this_property": ["Our DFT code, r²SCAN single point (28 atoms, 30 k-points): 21 s on 4 vCPUs (Intel Xeon Platinum 8488C).", "Our DFT code, HSE06 single point with band energies (28 atoms, 18 k-points, bands at 1 k-point): 2.9 min on 16 vCPUs (AMD EPYC).", "Our DFT code, r²SCAN single point with band energies (28 atoms, 72 k-points, bands at 4 k-points): 14 s on 16 vCPUs (AMD EPYC).", "Our DFT code, r²SCAN DFPT Γ-point phonons, permittivity and Born charges with their ground state (28 atoms, 30 k-points, further k-points of its own for the field's response): 90 s on 16 vCPUs (AMD EPYC).", "pydefect, finite-size charge corrections, 15 runs: 2 to 4 s each on 4 vCPUs, summing to 35 s.", "Its runs, timed or not, include those on the perfect crystal, and the semilocal search for the defect's structures."]}}